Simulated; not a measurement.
{"formula": "La4Cu3MoO12", "space_group": "P2_1/m", "property": "orbital make-up of the electronic states", "method": {"name": "r²SCAN+U (U = 3 eV on Cu and 2.7 eV on Mo), with Löwdin's projections of the states", "program": "our DFT code", "known_error": "In our tests on eleven compounds of Cr to Ni, VASP's U, which acts on other orbitals than our DFT code's, gave the d states 1 to 9 points more of the valence edge, in one made the lowest empty state another band's, and moved the d states' centre up by up to 0.4 eV and the anion's p down by up to 0.6 in the five where those were compared, while another choice of orbitals often changes a share by 10 to 60% of itself."}, "notes": ["Our DFT code projects the states on free atoms' orbitals, made orthogonal by Löwdin's method, and our own script averages over energy, so counts and shares are approximate.", "A shell's centre is the mean energy of the middle 80% of its filled states, over all its element's atoms, and its marks are the means around their 10% and 90% points. Its count includes its share of the bonds, so a formally empty shell has one too.", "What a shell has below the lowest energy that is counted, as in the 2s bands of N, O and F, is left out, so its count can be short.", "Energies are from the valence-band top, and states are counted down to −12 eV. A shell may have gaps between its marks, so its centre is a mean and needn't be a level. Weight in a distant band can pull a mark far out, and the centre too.", "The U lowers the filled states of the shell that it acts on and raises the empty ones, so these figures depend on its size.", "The shares of the highest filled and the lowest empty state are means over any states that are degenerate with them. Those within 0.3 eV can differ, since a flatter band nearby can outweigh that state.", "The rest of the states lies in shells that aren't named, such as most elements' outer s, or in no orbital, as between the atoms. Most metals' empty p shells aren't projected on, so their neighbours' counts and shares take in part of that weight.", "The d shell of La is wide enough to take in part of the neighbours' states, so its weight in the filled states can be too high.", "The f shell of La is empty in the free atom, so its count is mixed in from other states, and its weight in the filled states depends much on the projection.", "The remaining notes are on the crystal's structure and ground state.", "A non-collinear magnetic order, of which none was calculated, may be lower.", "In our tests on ten oxides and oxychlorides of divalent Cu, the gap in r²SCAN with a U missed measured ones by 0.4 eV on average, and was from 1.0 too narrow to 0.4 too wide.", "r²SCAN+U can choose the wrong magnetic order, or give one to a crystal that really has none."], "caution": "The crystal's structure or ground state is in some doubt; see the notes after the results.", "values": {"filled_shells": {"La 5d": {"electrons_per_atom": 1.1, "centre_eV": -2.61, "lower_mark_eV": -4.7, "upper_mark_eV": -0.8}, "La 4f": {"electrons_per_atom": 0.2, "centre_eV": -1.41, "lower_mark_eV": -3.5, "upper_mark_eV": -0.3}, "Cu 3d": {"electrons_per_atom": 9.2, "centre_eV": -3.3, "lower_mark_eV": -4.9, "upper_mark_eV": -1.1}, "Mo 4d": {"electrons_per_atom": 3.3, "centre_eV": -4.75, "lower_mark_eV": -5.1, "upper_mark_eV": -3.6}, "O 2p": {"electrons_per_atom": 4.8, "centre_eV": -2.25, "lower_mark_eV": -4.7, "upper_mark_eV": -0.5}}, "shares_within_0.3_eV_of_the_valence_band_top_percent": {"O 2p": 73, "Cu 3d": 18, "La 4f": 2, "La 5d": 2, "the rest": 5}, "shares_within_0.3_eV_of_the_conduction_band_bottom_percent": {"Cu 3d": 58, "O 2p": 26, "La 5d": 2, "La 4f": 1, "Mo 4d": 1, "the rest": 12}, "shares_of_the_highest_filled_state_percent": {"O 2p": 73, "Cu 3d": 19, "La 4f": 2, "La 5d": 1, "the rest": 4}, "shares_of_the_lowest_empty_state_percent": {"Cu 3d": 58, "O 2p": 23, "La 5d": 3, "Mo 4d": 2, "La 4f": 1, "the rest": 13}}, "structure": {"cell": {"a": 6.884, "b": 10.948, "c": 7.93, "beta": 90.06}, "sites": [["La", "4f", 0.2385, 0.0006, 0.1303], ["La", "4f", 0.2501, 0.0008, 0.6201], ["Cu", "2e", 0.4588, 0.25, 0.3697], ["Cu", "2e", 0.8882, 0.25, 0.1587], ["Cu", "2e", 0.8913, 0.25, 0.5902], ["Mo", "2e", 0.419, 0.25, 0.8769], ["O", "2e", 0.2869, 0.25, 0.0756], ["O", "2e", 0.2877, 0.25, 0.6785], ["O", "2e", 0.6841, 0.25, 0.8749], ["O", "2e", 0.7454, 0.25, 0.3752], ["O", "4f", 0.0834, 0.5843, 0.8732], ["O", "4f", 0.0828, 0.585, 0.377], ["O", "4f", 0.4141, 0.0846, 0.3737], ["O", "4f", 0.4188, 0.0761, 0.8771]], "relaxed_in": "r²SCAN+U (U = 3 eV on Cu and 2.7 eV on Mo)", "starting_structure": "a calculated one from the Materials Project"}, "ground_state": {"method": "r²SCAN+U", "program": "our DFT code", "energy_above_hull_meV_per_atom": 16, "magnetic_order": "antiferromagnetic", "kind_of_order_is_decided_in_this_method": false}, "notes_on_the_results": {"notes": ["The remaining notes are on the crystal's structure and ground state.", "The magnetic order is undecided, since the lowest states are too close to rank with confidence.", "The electrons with a U may settle in several states, and this is the lowest that a search found in this cell."]}, "run_times": {"this_property": ["Our DFT code, r²SCAN+U single point with density of states (40 atoms, 48 k-points, 280-point k-mesh for the density of states, spin-polarised): 12 min on 16 vCPUs (AMD EPYC)."]}}